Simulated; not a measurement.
{"formula": "Ba2ZnN2", "space_group": "I4/mmm", "property": "Seebeck coefficient against doping and temperature", "of": {"carriers": "electrons"}, "method": {"name": "Boltzmann equation at a constant relaxation time, on HSE06's bands with spin–orbit coupling, as our own script fitted them to its levels and r²SCAN's", "program": "The DFT code and BoltzTraP2 26.3.1", "known_error": "In our tests on 16 doped crystals with gaps under 1 eV in r²SCAN, it missed 66 measured coefficients by 20 μV/K in the median, and nine in ten by under 70."}, "notes": ["Each mass is that of one parabolic band with as many electrons and the same conductivity or Seebeck coefficient.", "The values without an axis are for grains of all orientations side by side.", "While one sign of carrier conducts, the coefficient depends on how the relaxation time changes with energy, and not on its length. The second set of values has scattering in proportion to the density of states, which in doped crystals missed measurements by more, nearly always falling short, and sometimes had the wrong sign.", "The highest power factor is sought among the dopings of 10¹⁷ to 10²¹ per cm³ that give the coefficient the carriers' own sign, and leave the Fermi level within 0.5 eV of the gap.", "Doping only moves the Fermi level in the static crystal's bands, which is crude at 10²¹ per cm³. Phonon drag and polarons are left out, and whether the crystal can be so doped or so heated isn't calculated."], "structure": {"cell": {"a": 4.175, "c": 12.904}, "sites": [["Ba", "4e", 0, 0, 0.3444], ["Zn", "2a", 0, 0, 0], ["N", "4e", 0, 0, 0.1409]], "relaxed_in": "r²SCAN", "starting_structure": "a measured one from the Crystallography Open Database"}, "values": {"net_doping_per_cm3": [1e+18, 1e+19, 1e+20, 1e+21], "seebeck_coefficient_microvolt_per_K": {"300 K": [-518, -321, -140, -36], "600 K": [-605, -408, -216, -68], "900 K": [-647, -458, -264, -96]}, "seebeck_coefficient_with_scattering_by_density_of_states_microvolt_per_K": {"300 K": [-477, -282, -109, -25], "600 K": [-564, -367, -179, -46], "900 K": [-610, -416, -224, -63]}, "seebeck_coefficient_by_axis_microvolt_per_K": {"a": {"300 K": [-520, -324, -142, -35], "600 K": [-607, -410, -217, -66], "900 K": [-637, -459, -264, -94]}, "c": {"300 K": [-516, -320, -138, -38], "600 K": [-604, -406, -215, -70], "900 K": [-654, -458, -264, -98]}}, "conductivity_over_relaxation_time_1e18_per_ohm_m_s": {"300 K": [0.045, 0.45, 4.5, 45], "600 K": [0.045, 0.45, 4.5, 45], "900 K": [0.046, 0.45, 4.5, 45]}, "conductivity_over_relaxation_time_by_axis_1e18_per_ohm_m_s": {"a": {"300 K": [0.027, 0.27, 2.8, 28], "600 K": [0.028, 0.28, 2.8, 28], "900 K": [0.028, 0.28, 2.8, 28]}, "c": {"300 K": [0.08, 0.8, 8.0, 79], "600 K": [0.08, 0.8, 7.9, 80], "900 K": [0.08, 0.79, 7.9, 79]}}, "undoped_seebeck_coefficient_microvolt_per_K": {"600 K": -257, "900 K": -209}, "undoped_seebeck_coefficient_with_scattering_by_density_of_states_microvolt_per_K": {"600 K": -419, "900 K": -482}, "undoped_seebeck_coefficient_by_axis_microvolt_per_K": {"a": {"600 K": 220, "900 K": 142}, "c": {"600 K": -950, "900 K": -706}}, "undoped_conductivity_over_relaxation_time_1e18_per_ohm_m_s": {"600 K": 6.3e-05, "900 K": 0.0067}, "undoped_conductivity_over_relaxation_time_by_axis_1e18_per_ohm_m_s": {"a": {"600 K": 5.6e-05, "900 K": 0.0059}, "c": {"600 K": 7.7e-05, "900 K": 0.0083}}, "undoped_carriers_of_each_sign_per_cm3": {"600 K": 860000000000000.0, "900 K": 9.6e+16}, "fermi_level_above_the_conduction_band_bottom_eV": {"300 K": [-0.09, -0.03, 0.05, 0.31], "600 K": [-0.23, -0.11, 0.02, 0.3], "900 K": [-0.4, -0.22, -0.03, 0.29]}, "conductivity_mass_in_electron_masses": {"300 K": [0.63, 0.63, 0.63, 0.62], "600 K": [0.63, 0.63, 0.62, 0.62], "900 K": [0.63, 0.63, 0.62, 0.63]}, "seebeck_mass_in_electron_masses": {"300 K": [1.2, 1.2, 1.2, 1.2], "600 K": [1.2, 1.2, 1.2, 1.2], "900 K": [1.2, 1.2, 1.2, 1.1]}, "highest_power_factor_over_relaxation_time_1e10_W_per_m_K2_s": {"300 K": 8.8, "600 K": 25, "900 K": 44}, "doping_at_that_power_factor_per_cm3": {"300 K": 1e+20, "600 K": 3e+20, "900 K": 5e+20}, "seebeck_coefficient_at_that_power_factor_microvolt_per_K": {"300 K": -132, "600 K": -129, "900 K": -135}, "gap_of_these_bands_eV": 1.21}, "ground_state": {"method": "r²SCAN", "program": "dft", "energy_above_hull_meV_per_atom": 0, "magnetic_order": "none"}, "notes_on_the_results": {"notes": ["The bands are r²SCAN's, corrected by a fit to HSE06's own levels at 60 k-points. Near the edges the fit misses a point that is left out of it by about 2 meV, on average.", "The bands have a gap of 1.21 eV, against a gap of 0.67 eV in r²SCAN with spin–orbit coupling.", "Within 0.3 eV of their bottom, the conduction bands have minima at the zone-boundary point k = (0.5, 0.5, 0) (2 valleys). Here k is in the reciprocal axes of the conventional cell. Valleys with a barrier of under 15 meV between them count as one. Where two bands cross, the interpolation can make the crossing look like a valley.", "The sums count the calculated bands' states within 1.2 eV of the band edges, with BoltzTraP2's limit on the Fermi function's argument (fd._FD_XMAX) set to 60. For the second set, our script finds the mean squared velocity at each energy in bins of 0.005 meV, on up to eight randomly shifted k-meshes.", "BoltzTraP2 interpolated the bands from 260 k-points that symmetry leaves distinct, and misses further points near the edges by about 1 meV. As a check, the sums were repeated with those further points in the interpolation, with other random shifts. That changes the given tables of Seebeck coefficients and conductivities by 4% or less, with a coefficient's size taken as at least 86 μV/K and at most 500.", "The undoped values hang on the gap, and the coefficient above all on the assumption that electrons and holes have the same relaxation time. At 600 and 900 K they hold only for a perfect crystal, since a real one's defects can outnumber so few carriers. At 300 K so few carriers cross the gap that they aren't given.", "The remaining notes are on the crystal's structure and ground state.", "At its size, the gap in r²SCAN is typically 20 to 40% too narrow, by our tests, and can be under half the real one."]}, "run_times": {"this_property": ["r²SCAN+SOC single point with band energies, 4 runs (5 atoms, 147 k-points): from 10 s (bands at 12 k-points) to 15 s (bands at 48 k-points) on 4 vCPUs (AMD EPYC), summing to 45 s.", "r²SCAN+SOC single point with band energies, 2 runs (5 atoms, 147 k-points): 8 s (bands at 153 k-points) and 9 s (bands at 90 k-points) on 16 vCPUs (AMD EPYC).", "Gaussian-process model of a hybrid's correction to the bands, 3 runs: 1 to 2 s each on 4 vCPUs (AMD EPYC), summing to 5 s.", "HSE06+SOC single point with band energies, 2 runs (5 atoms, 75 k-points, light settings): 41 s (bands at 20 k-points) and 51 s (bands at 28 k-points) on 16 vCPUs (AMD EPYC).", "BoltzTraP2, band interpolation and Boltzmann transport, 2 runs (5 atoms, 6 bands): 12 s (260 irreducible k-points) and 18 s (296 irreducible k-points) on 4 vCPUs (AMD EPYC).", "BoltzTraP2, band interpolation and search for valleys (5 atoms, 6 bands, 260 irreducible k-points): 3 s on 4 vCPUs (AMD EPYC).", "Together these used 35 vCPU-minutes."]}}